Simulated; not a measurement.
{"formula": "Bi2O3", "space_group": "P2_1/c", "property": "elastic stiffness", "method": {"name": "r²SCAN, from the stresses under strains of about 1% with the atoms relaxed, at 0 K", "program": "dft", "known_error": "In our tests of r²SCAN on semiconductors and insulators without moments, the bulk modulus was typically 6% from the measured one (167 crystals), and the shear modulus 4%, mostly too high (57)."}, "notes": ["The constants are the independent ones, in Voigt's notation, with x along a and y in the plane of a and b.", "The first three moduli are a polycrystal's, as Hill's means of Reuss's and Voigt's bounds, and they give the sound speeds and the Debye temperature. The hydrostatic bulk modulus is a single crystal's, in the limit of zero pressure. The minimum conductivity is Cahill's estimate of what vibrations alone would carry in the same solid fully disordered, at high temperature, and isn't the crystal's.", "An elastically stable crystal can still have unstable vibrations.", "The values leave out spin–orbit coupling.", "The remaining notes are on the crystal's structure and ground state.", "With spin–orbit coupling a gap in r²SCAN is usually too narrow, so it needn't be nearer the real one than the gap without."], "values": {"bulk_modulus_GPa": 54.4, "shear_modulus_GPa": 30.4, "young_modulus_GPa": 76.9, "poisson_ratio": 0.26, "elastically_stable": true, "elastic_constants_GPa": {"C11": 108, "C12": 47.0, "C13": 47.4, "C22": 60.9, "C23": 21.7, "C33": 134, "C44": 23.7, "C55": 35.7, "C66": 45.1, "C15": 11.9, "C25": 3.8, "C35": 12.1, "C46": 6.6}, "density_g_per_cm3": 9.27, "hydrostatic_bulk_modulus_GPa": 49.4, "bulk_modulus_bounds_GPa": [49.4, 59.5], "shear_modulus_bounds_GPa": [27.4, 33.4], "universal_anisotropy_index": 1.3, "bulk_over_shear_modulus": 1.79, "young_moduli_along_x_y_z_GPa": [63.5, 40.4, 112], "linear_compressibilities_along_x_y_z_per_TPa": [1.47, 13.7, 5.06], "longitudinal_sound_speed_km_per_s": 3.2, "transverse_sound_speed_km_per_s": 1.81, "mean_sound_speed_km_per_s": 2.01, "debye_temperature_K": 235, "minimum_lattice_thermal_conductivity_W_per_m_K": 0.58}, "measured": ["The measured bulk modulus is 85.4 GPa, where a natural mineral sample gave 107 GPa, at room temperature, by x-ray diffraction under pressure, on a powder (Pereira et al., arXiv:1402.2200, 2014).", "Crystals usually soften as they warm, so a modulus that is measured at room temperature tends to lie below the true one at 0 K.", "Measured: Debye temperature 316 K (α).", "Measured on Bi2O3 (β (tetragonal)): Young's modulus 90 GPa (490 nm film on fused quartz, (021) oriented, nanoindentation).", "Measured: bulk modulus 85.4 GPa (alpha, monoclinic, powder, 300 K, high-pressure synchrotron XRD).", "Measured: density 9.371 g/cm³ (α (bismite), 298 K, X-ray density)."], "structure": {"cell": {"a": 5.87, "b": 8.222, "c": 7.514, "beta": 112.94}, "sites": [["Bi", "4e", 0.0239, 0.1821, 0.3623], ["Bi", "4e", 0.4589, 0.5419, 0.723], ["O", "4e", 0.232, 0.5288, 0.9911], ["O", "4e", 0.2652, 0.5478, 0.3731], ["O", "4e", 0.277, 0.1963, 0.2084]], "relaxed_in": "r²SCAN", "starting_structure": "a measured one from the Crystallography Open Database"}, "ground_state": {"method": "r²SCAN", "program": "dft", "energy_above_hull_meV_per_atom": 0, "magnetic_order": "none"}, "notes_on_the_results": {"notes": ["The remaining notes are on the crystal's structure and ground state.", "Without spin–orbit coupling, a wide gap in r²SCAN of an oxide of Bi is typically within about 10% of the measured edge of absorption."]}, "run_times": {"this_property": ["r²SCAN relaxation in a fixed cell for the elastic constants, 9 runs (20 atoms, 60 k-points): from 19 s (4 steps) to 50 s (8 steps) on 16 vCPUs (AMD EPYC), summing to 5.5 min."]}}